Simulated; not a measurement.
{"step": "CHCHCHCHCCH* → CHCCHCHCHC* + H*", "face": "Cu(111)", "about": "Part of a network of reactions for the thermal atomic layer deposition of Cu on itself. The slab was cut from the crystal at rev-vdW-DF2's lattice (a = 3.608 Å), and is 6.2 Å thick, with its lowest 50% of atoms held. In rev-vdW-DF2's tests of this slab with Cl, CO and an adatom, a finer k-mesh than the energies' moved an energy of adsorption by up to 0.02 eV (1.4%), a wider cell (where the site was the same) by 0.03 eV (2.2%), and more held layers by 0.04 eV (3.0%), where the percentages are of those energies' mean size.", "method": "Plane-wave PAW DFT in our DFT code. rev-vdW-DF2 made the structures and vibrations, from starts that learned potentials proposed, and r²SCAN+rVV10, optB88-vdW and RPBE are single points on those structures. optB88-vdW is close kin to rev-vdW-DF2, so their agreement shows little, and RPBE has no dispersion, so it binds large fragments too weakly. A star marks what is adsorbed. Each fragment is alone in its cell on a clean face, where a film that grows is crowded and rough. Energies are electronic, with no zero-point energy unless they say so. The slab is Cu64, with its lowest 32 atoms held, in a cell of 0.90 nm² by 25 Å, with a dipole correction. Its k-mesh is 2×2 shifted for structures and 4×4 shifted for energies, which are extrapolated from a Gaussian smearing of 0.2 eV. Each energy had a search for lower electronic states. rev-vdW-DF2's also tested for a magnet, and the other methods have spin only where it found one. Wavenumbers are with the slab held still, so by the reduced mass the stretch of a bond to one of its atoms is too low, by up to about half where that atom is much the lighter. Reactants and products are each at their lowest found, and apart, from runs that aren't among those timed here. Atoms count as bonded within 1.22 times the sum of their covalent radii plus 0.1 Å, and hollows of different stacking aren't told apart.", "search": "The learned potential PET-MAD began 18 scans and 40 guesses with the bonds half made, and refined the lowest, which it also tried at 24 other places. Another learned potential climbed from 32 copies of the lowest tops. DFT tried 3 of the lowest paths, and a lower one may exist. Moves between sites and conformers are taken to be faster than the step. One calculator jumped between all these structures, which is the likely cause of any warning on its trajectory's energy.", "known_errors": ["Against 15 barriers of small molecules on Ru, Rh, Ir and NiAl, derived from measurements (three are those of functionals that match molecular beams, one of them RPBE), the mean absolute error was 0.41 eV (46% of the mean size) in rev-vdW-DF2, 0.50 (55%) in r²SCAN+rVV10, 0.35 (39%) in optB88-vdW and 0.16 (18%) in RPBE. On average rev-vdW-DF2 put the 7 from the gas 0.56 eV (77%) too low, the 5 splittings on the surface 0.29 eV (31%) too low and the 3 recombinations 0.28 eV (22%) too high. In rev-vdW-DF2, 29 differences between them of over 0.2 eV (0.87 on average) were 58% off, and 86% had the right sign. So rev-vdW-DF2 missed our pass mark (0.2 eV and 25%, with differences under 50% off and 85% right in sign). RPBE met it. Trends between faces are barely tested. No measured case had a halogen, a precursor or a large ligand, or was on Mo or a silicide.", "A random 162 steps were searched again on PET-MAD alone, about three times as hard and from another seed. In rev-vdW-DF2 its top was over 0.1 eV lower (about 14% of a typical barrier) in 24, and that much higher in 11. Only 10 of the lower ones were converged saddles that lead to the products, and those were at most 0.5 eV lower.", "As a test of the program alone, VASP made r²SCAN+rVV10 single points on the same structures for 1099 steps of smaller fragments without spin. Its barriers differed from our DFT code's by a mean 0.004 eV (0.6% of their mean size), and by at most 0.03."], "outcome": "The top is a saddle that was converged on DFT's forces, with a negative curvature along its mode. DFT relaxations from its two sides gave the structures before and after it. Those could stop at 0.05 eV/Å, so either may be a shelf and no true minimum.", "top_above_the_reactants_eV": {"rev-vdW-DF2": 0.58, "r²SCAN+rVV10": 0.69, "optB88-vdW": 0.56, "RPBE": 0.34, "range": "0.35 eV, 65% of their mean size (0.13 eV without RPBE)"}, "reaction_energy_eV": {"rev-vdW-DF2": -0.02, "r²SCAN+rVV10": 0.03, "optB88-vdW": -0.07, "RPBE": -0.3, "range": "0.33 eV, 314% of their mean size (0.10 eV without RPBE)", "signs": "too near zero to tell"}, "rates": {"about": "By transition-state theory, at kT/h over the highest in free energy of the top and the two sides, with no tunnelling, diffusion or count of equivalent paths. Where two fragments meet, a constant is per site, and is to be multiplied by both coverages. The adsorbate's atoms vibrate harmonically on a rigid slab, with imaginary modes and those under 50 cm⁻¹ raised to that, which understates the entropy of what is loosely bound.", "°C": [200, 300, 400], "forward": {"rev-vdW-DF2_zero_point_change_to_the_top_eV": -0.1, "rev-vdW-DF2_prefactor_over_the_top_at_300_°C_per_s": "9.0e+12", "log10_rate_constant_per_s": {"rev-vdW-DF2": [7.8, 8.7, 9.4], "r²SCAN+rVV10": [6.6, 7.7, 8.5], "optB88-vdW": [8.0, 8.9, 9.6], "RPBE": [10.4, 10.9, 11.2], "range": [3.8, 3.2, 2.7], "range_without_RPBE": [1.4, 1.2, 1.1]}}, "backward": {"rev-vdW-DF2_zero_point_change_to_the_top_eV": -0.04, "rev-vdW-DF2_prefactor_over_the_top_at_300_°C_per_s": "1.2e+13", "log10_rate_constant_per_s": {"rev-vdW-DF2": [7.0, 8.1, 8.9], "r²SCAN+rVV10": [6.4, 7.6, 8.5], "optB88-vdW": [6.8, 8.0, 8.8], "RPBE": [6.7, 7.9, 8.7], "range": [0.6, 0.5, 0.4], "range_without_RPBE": [0.6, 0.5, 0.4]}}}, "in_rev-vdW-DF2": {"apart": {"CHCHCHCHCCH*": "C to 3 Cu (×3); C to 1 Cu (×3)", "CHCCHCHCHC*": "C to 3 Cu (×3)", "H*": "H to 3 Cu"}, "along_the_path": {"before": {"eV_against_the_top_on_the_structures_mesh": -0.58, "parting_C10–H11_Å": 1.13, "bonded": "C to 3 Cu (×3)"}, "top": {"eV_against_the_top_on_the_structures_mesh": 0.0, "parting_C10–H11_Å": 1.8, "bonded": "C to 3 Cu (×3); H to 2 Cu"}, "after": {"eV_against_the_top_on_the_structures_mesh": -0.52, "parting_C10–H11_Å": 2.81, "bonded": "C to 3 Cu (×3); H to 3 Cu"}}, "at_the_top": {"bonds_to_the_slab_Å": {"C1–Cu(s)": [2.0, 2.07, 2.08], "C3–Cu(s)": [2.04, 2.19, 2.25], "C10–Cu(s)": [1.94, 1.97, 2.0], "H11–Cu(s)": [1.66, 1.71]}, "own_bonds_Å": {"C1–C3": 1.41, "C3–C4": 1.43, "C4–C6": 1.38, "C6–C8": 1.42, "C8–C10": 1.37}, "bader_charge_e": -1.2, "bader_charges_e": {"C1": -0.43, "C3": -0.29, "C4": 0.0, "C6": -0.01, "C8": -0.01, "C10": -0.47}, "work_function_eV": {"clean": 5.02, "with_it": 4.24}, "d_band_centre_of_the_bonded_atoms_when_clean_eV": -2.44, "largest_move_of_a_slab_atom_Å": 0.24, "wavenumbers_cm-1": "662i 71 161 173 247 268 303 326 335 352 468 508 560 696 758 775 820 842 938 948 1051 1107 1204 1206 1229 1238 1377 1425 1526 2923 2994 3026 3075", "structure_Å": "C1 0.00 0.00 1.42; H2 -0.55 0.34 2.31; C3 1.23 -0.66 1.65; C4 1.68 -0.81 3.00; H5 1.02 -0.37 3.76; C6 2.80 -1.46 3.49; H7 2.93 -1.46 4.57; C8 3.78 -2.16 2.73; H9 4.55 -2.68 3.31; C10 3.79 -2.23 1.36; H11 5.08 -3.45 1.09; Cu(s) 1.33 0.86 0.07; Cu(s) -1.25 0.71 0.02; Cu(s) -0.10 -1.59 0.09; Cu(s) 2.44 -1.44 0.20; Cu(s) 3.79 -3.73 0.08; Cu(s) 5.10 -1.42 0.08; Cu(s) 6.38 -3.70 0.01"}}, "run_times": ["a search for a fragment's poses with the learned potential PET-MAD (75 atoms): 1,505 s on 16 vCPUs (Intel Xeon).", "a search for a step's saddles with the learned potential PET-MAD (75 atoms): 402 s on 16 vCPUs (Intel Xeon).", "rev-vdW-DF2 search for a saddle and its ends in our DFT code, with the learned potential PET-MAD choosing the steps (75 atoms): 575 s on 16 vCPUs (AMD EPYC).", "rev-vdW-DF2 relaxation of a slab in our DFT code (64 atoms): 33 s on 16 vCPUs (AMD EPYC).", "rev-vdW-DF2 single point on a slab in our DFT code, with a search for lower electronic states, 3 runs (64 to 75 atoms): 22 to 594 s each on 16 vCPUs (AMD EPYC, Intel Xeon).", "r²SCAN+rVV10 single point on a slab in our DFT code, with a search for lower electronic states, 2 runs (64 to 75 atoms): 210 to 552 s each on 16 vCPUs (AMD EPYC, Intel Xeon).", "optB88-vdW single point on a slab in our DFT code, with a search for lower electronic states, 2 runs (64 to 75 atoms): 73 to 80 s each on 16 vCPUs (AMD EPYC, Intel Xeon).", "RPBE single point on a slab in our DFT code, with a search for lower electronic states, 2 runs (64 to 75 atoms): 50 to 89 s each on 16 vCPUs (AMD EPYC, Intel Xeon).", "searches for saddles and their ends with a learned potential, and not DFT (75 atoms): 10 s on one shared H100.", "rev-vdW-DF2 force constants of an adsorbate by finite differences in our DFT code, 2 runs (75 atoms): 743 to 1,352 s each on 16 vCPUs (Intel Xeon)."]}